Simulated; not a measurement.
{"formula": "Sc3IrGa5", "space_group": "Amm2", "property": "relaxed structure and formation energy", "method": {"name": "r²SCAN", "program": "dft", "known_error": "On alloys and other crystals with few anions or none in our tests, it missed measured formation enthalpies by 0.05 eV per atom and volumes by 1.5% on average. Its competing phases and elements may have used any of our builds. Put on one zero, their energies agreed within 0.13 meV per atom in nine of ten, but about one magnetic run in fifty ended in another state."}, "notes": ["A learned potential took the relaxation's first steps, and DFT finished it. No distortion of lower symmetry was looked for, except any that an order of spins or orbitals brings, so the crystal may be unstable against one.", "The values with spin–orbit coupling rest on a further run, with no atom moved. All the others leave it out.", "The hull is built from a list of measured and predicted phases of these elements, in the same method. Most of those were relaxed by a learned potential and then loosely by DFT, which in a few left the potential's cell as it was.", "In our tests the cohesive energies of 22 transition metals missed by 0.4 eV per atom on average, and a compound carries its elements' errors in proportion.", "The states at the Fermi level are averaged over about 0.1 eV.", "A label such as Sc1 counts that element's sites, in the structure's order.", "The formation energy is relative to hcp Sc (ferromagnetic in r²SCAN, unlike the real metal; the moments lower that metal by about 40 meV per Sc atom), fcc Ir and α-Ga."], "structure": {"cell": {"a": 4.128, "b": 11.831, "c": 6.419}, "sites": [["Sc", "2a", 0, 0, 0], ["Sc", "4d", 0, 0.2125, 0.3284], ["Ir", "2b", 0.5, 0, 0.3056], ["Ga", "2a", 0, 0, 0.5317], ["Ga", "4e", 0.5, 0.1321, 0.6423], ["Ga", "4e", 0.5, 0.1592, 0.0411]], "relaxed_in": "r²SCAN", "before_relaxation": {"source": "a guess, made by putting other elements into another crystal's structure, and relaxing or resizing it with learned potentials", "space_group": "Amm2", "cell": {"a": 4.158, "b": 11.861, "c": 6.38}, "sites": [["Sc", "2a", 0, 0, 0], ["Sc", "4d", 0, 0.2152, 0.321], ["Ir", "2b", 0.5, 0, 0.2993], ["Ga", "2a", 0, 0, 0.5299], ["Ga", "4e", 0.5, 0.1323, 0.6297], ["Ga", "4e", 0.5, 0.1579, 0.0325]]}}, "values": {"formation_energy_eV_per_atom": -0.741, "energy_above_hull_meV_per_atom": 71, "cohesive_energy_eV_per_atom": 4.45, "band_gap_eV": 0.0, "states_at_fermi_level_per_eV_per_atom": 0.33, "unenhanced_sommerfeld_coefficient_mJ_per_K2_per_mol_of_atoms": 0.77, "density_g_per_cm3": 7.16, "volume_Å3_per_atom": 17.42, "magnetic_order": "none", "formation_energy_with_spin_orbit_eV_per_atom": -0.738, "band_gap_with_spin_orbit_eV": 0.0, "states_at_fermi_level_with_spin_orbit_per_eV_per_atom": 0.32, "dimensions_of_bonding": 3, "is_polar": true, "nearest_neighbours_Å": {"Ir–Ga": 2.52, "Ga–Ga": 2.55, "Sc–Ga": 2.81}, "neighbours": {"Sc1": "10 Ga (5 at 2.81 to 3.01 and 5 at 3.41 to 3.46 Å), 2 Ir at 2.85 Å and 4 Sc (2 at 3.28 and 2 at 3.58 Å)", "Sc2": "9 Ga at 2.83 to 3.04 Å, 2 Ir at 3.26 Å and 4 Sc (1 at 3.28, 2 at 3.33 and 1 at 3.58 Å)", "Ir": "6 Ga (2 at 2.52, 2 at 2.54 and 2 at 2.67 Å) and 6 Sc (2 at 2.85 and 4 at 3.26 Å)", "Ga1": "2 Ir at 2.52 Å, 4 Ga at 2.68 Å and 3 Sc (2 at 2.83 and 1 at 3.01 Å)", "Ga2": "5 Ga (4 at 2.55 to 2.68 and 1 at 3.13 Å), 1 Ir at 2.67 Å and 6 Sc (2 at 3.01, 2 at 3.04 and 2 at 3.46 Å)", "Ga3": "1 Ir at 2.54 Å, 2 Ga at 2.55 and 2.58 Å and 6 Sc (2 at 2.81, 2 at 2.84 and 2 at 2.90 Å)"}, "lowest_mixture_of_other_formulas": [{"formula": "Sc2IrGa3", "space_group": "P6_3/mmc", "share_of_atoms": 0.667, "formation_energy_eV_per_atom": -0.831, "structure_is_from": "OQMD"}, {"formula": "ScGa2", "space_group": "Imma", "share_of_atoms": 0.333, "formation_energy_eV_per_atom": -0.624, "structure_is_from": "the Materials Project"}], "energy_above_that_mixture_meV_per_atom": 21}, "notes_on_the_results": {"notes": ["The crystal lies 71 meV per atom above another structure of this formula, one built by analogy with a form of Lu₃CoGa₅, in space group P-62m. That structure has a formation energy of −0.812 eV per atom and 17.4 Å³ per atom, and is listed with 9 atoms in its primitive cell. On its own mesh of k-points, that structure's gap is zero in r²SCAN.", "The relaxed crystal is itself among the listed phases, one built by analogy with a form of Sc₃CoGa₅.", "No lower state came from starting with parallel spins."]}, "run_times": {"relaxation_and_ground_state": ["The learned potential PET-MAD, first guess at the structure, which DFT may not use (9 atoms): 12 s on 4 vCPUs (Intel Xeon).", "r²SCAN single point, 5 runs (9 atoms): from 17 s (192 k-points, light settings) to 56 s (192 k-points, spin-polarised, light settings) on 4 vCPUs (Intel Xeon), summing to 2.7 min.", "r²SCAN relaxation (9 atoms, 240 k-points, 5 steps): 15 s on 16 vCPUs (Intel Xeon).", "r²SCAN single point with band energies (9 atoms, 288 k-points, bands at 237 k-points): 17 s on 16 vCPUs (Intel Xeon).", "r²SCAN single point with density of states (9 atoms, 175 k-points, 1,400-point k-mesh for the density of states): 16 s on 16 vCPUs (Intel Xeon).", "r²SCAN+SOC single point with density of states (9 atoms, 175 k-points, 1,400-point k-mesh for the density of states): 53 s on 16 vCPUs (AMD EPYC).", "Together these used 39 vCPU-minutes."]}}